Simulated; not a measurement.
{"formula": "C16H24Mn2N2O10", "space_group": "P-1", "property": "lattice thermal conductivity", "of": {"temperature_K": 300}, "method": {"name": "the phonons' Boltzmann equation with three-phonon, four-phonon and isotope scattering but none by spins, and wave-like tunnelling between branches, on forces from r²SCAN+rVV10", "program": "The DFT code, phono3py 4.13 and FourPhonon 1.3, with our own scripts for the force constants", "known_error": "In our tests near 300 K, some in PBEsol, crystals that were too anharmonic for this method or had imaginary modes came out at 0.3 to 4 times the measured value."}, "notes": ["The forces are those of the antiferromagnetic state that was calculated, at 0 K. Heat that the spins carry is left out, and so is their scattering of phonons. That scattering would lower the lattice's part, above all where the spins are disordered. In our test at 300 K, MnF₂, MnO and MnTe, and NiO and Fe₂O₃ with a U, came out at 0.7 to 1.4 times their measured conductivities, but Cr₂O₃ at 3.4 times.", "An element's sites are numbered in the order in which the structure lists them.", "Wavevectors q are in the reciprocal axes of the conventional cell.", "The remaining notes are on the crystal's structure and ground state.", "Without a U, the gap in r²SCAN+rVV10 of a compound with moments on an open d shell can be several times too narrow.", "r²SCAN+rVV10 can choose the wrong magnetic order, or give one to a crystal that really has none."], "caution": "Some of these results are doubtful; see the notes after them.", "structure": {"cell": {"a": 6.412, "b": 7.955, "c": 10.248, "alpha": 100.66, "beta": 102.93, "gamma": 105.63}, "sites": [["N", "2i", 0.0508, 0.2819, 0.0418], ["H", "2i", 0.0184, 0.5108, 0.8386], ["H", "2i", 0.06, 0.4021, 0.3783], ["H", "2i", 0.051, 0.9889, 0.7633], ["H", "2i", 0.2553, 0.205, 0.83], ["H", "2i", 0.2442, 0.6479, 0.9893], ["H", "2i", 0.2454, 0.4579, 0.6912], ["H", "2i", 0.1829, 0.7308, 0.8404], ["H", "2i", 0.3431, 0.491, 0.1672], ["H", "2i", 0.2493, 0.0463, 0.9296], ["H", "2i", 0.2837, 0.2914, 0.225], ["H", "2i", 0.3958, 0.5508, 0.584], ["H", "2i", 0.3921, 0.2962, 0.0808], ["Mn", "2i", 0.3982, 0.9693, 0.3541], ["C", "2i", 0.0218, 0.8393, 0.0813], ["C", "2i", 0.039, 0.4165, 0.4821], ["C", "2i", 0.1091, 0.6483, 0.9035], ["C", "2i", 0.1431, 0.0961, 0.8579], ["C", "2i", 0.1479, 0.7505, 0.5205], ["C", "2i", 0.2598, 0.4342, 0.5859], ["C", "2i", 0.281, 0.3434, 0.1331], ["C", "2i", 0.3357, 0.2707, 0.5562], ["O", "2i", 0.1448, 0.7891, 0.4063], ["O", "2i", 0.2299, 0.896, 0.1452], ["O", "2i", 0.2876, 0.1842, 0.4309], ["O", "2i", 0.2976, 0.8351, 0.6342], ["O", "2i", 0.4496, 0.2341, 0.6578]], "relaxed_in": "r²SCAN+rVV10", "starting_structure": "a measured one from the Crystallography Open Database"}, "values": {"conductivity_W_per_m_K": null}, "ground_state": {"method": "r²SCAN+rVV10", "program": "dft", "energy_above_hull_meV_per_atom": 122, "magnetic_order": "antiferromagnetic"}, "notes_on_the_results": {"notes": ["The conductivity isn't settled, since at 300 K the calculated widths of its phonons are on average 72.7% of their frequencies, counting none as over 100%, and we trust this perturbation theory only up to 8%. Without four-phonon scattering, whose calculated rates are unsure once they are so high, the mean width would be 12.0%. The fitted force constants give no imaginary phonon.", "Much of the heat would pass by tunnelling between modes, which this method overestimates in a crystal of weakly bound layers, chains or molecules. The solution itself came to 4.00 W/(m K), as a mean over directions. That and the figures below may be far off, and count as no values. In our tests, crystals that were too anharmonic mostly came out at 0.4 to 0.9 times their measured conductivities, but CuI at 4 times. The force constants were fitted to the forces in 142 randomly displaced supercells, with Born charges found by perturbation theory with PBEsol+U, on the crystal as relaxed in that, with a U of 3.9 eV on Mn.", "By direction, the solution came to 3.17 W/(m K) along a, 3.66 along b and 4.93 along c, and its principal values are 3.04, 3.98 and 4.98. The lowest lies 21° from a. The lowest isn't settled, since much of it is tunnelling between modes, which this method overestimates across weakly bound layers or chains.", "The heat capacity is 1.87 MJ/(m³ K). In displacements as large as classical thermal motion's, the cubic forces are 13% of the harmonic ones. The strongest bonds set that figure, which says little of a loosely held atom. Over all the modes, most of which carry little heat, the phonons' widths are on average 72.7% of their frequencies, and would be 12.0% without four-phonon scattering. Four-phonon collisions make 57% of the scattering of those that carry the heat.", "Half of the heat is carried by phonons below 346 cm⁻¹, and nine tenths below 513, in a spectrum that reaches 3167 and whose widest gap runs from 1664 to 3008. Half is carried by free paths of over 0.33 nm, in modes that hold 1.5% of the heat capacity. Half is carried by phonons that are faster than 1.8 km/s, and half by those that live longer than 0.19 ps. These medians follow whichever modes still carry the heat, so more scattering can raise them.", "By frequency, in steps of 100 cm⁻¹ from zero, the shares of the heat are 6, 1, 10, 45, 24, 7 and 5%, with 3% above 700. By branch, counted from the lowest at each wavevector, the first 6 carry 4, 0, 0, 0, 0 and 0%, and the other 156 together 95%.", "These are the 8 modes with the largest shares of the heat on this mesh of 75 wavevectors, each with its number of equivalent wavevectors, its frequency, speed and lifetime, and their joint share: branch 46 at q = (0, 1/5, −1/3), ×2, 346 cm⁻¹, 4.1 km/s, 0.49 ps, 9.7%; branch 46 at q = (0, 1/5, 1/3), ×2, 346 cm⁻¹, 4.1 km/s, 0.19 ps, 3.8%; branch 45 at q = (2/5, 2/5, −1/3), ×2, 320 cm⁻¹, 2.6 km/s, 0.27 ps, 2.3%; branch 1 at q = (1/5, 0, 0), ×2, 28 cm⁻¹, 2.3 km/s, 0.16 ps, 1.9%; branch 44 at q = (2/5, −3/5, 1/3), ×2, 314 cm⁻¹, 4.0 km/s, 0.09 ps, 1.9%; branch 45 at q = (1/5, −1/5, 0), ×2, 322 cm⁻¹, 2.6 km/s, 0.22 ps, 1.9%; branch 41 at q = (1/5, 0, −1/3), ×2, 273 cm⁻¹, 4.7 km/s, 0.06 ps, 1.6%; branch 46 at q = (1/5, 0, 0), ×2, 347 cm⁻¹, 3.7 km/s, 0.10 ps, 1.6%. The modes nearest Γ also stand for the longer waves that the mesh misses, so their shares, and those of the lowest frequencies, depend on the mesh. The four-phonon rates are sampled at random, so the lifetime and share of a mode that is scattered mostly that way can be far off.", "It would be 7% higher without four-phonon scattering, the same with one isotope of each element, and the same by relaxation times. Tunnelling between modes gives 100% of it, or 4.0 W/(m K), which is left out of the shares of the heat above. In grains of 100 nm, whose walls scatter every phonon, it is 4.00 W/(m K), or 100% as much. That includes 4.0 W/(m K) of tunnelling, which was calculated again with the walls' scattering added to the modes' widths. Of the heat in those grains, tunnelling aside, half is carried below 346 cm⁻¹ and nine tenths below 513, and the lowest three branches carry 4%. Tunnelling isn't calculated again for the mean values without four-phonon scattering and with one isotope of each element, but is held at 4.0 W/(m K).", "By the fitted force constants, the lowest optical mode at Γ is 42 cm⁻¹, with 60% of its kinetic energy on C (25% on C7 and 23% on C3), 19% on H and 15% on N; and the lowest mode of the waves that double the cell, at q = (0, 0, 1/2), is 22 cm⁻¹, moving the atoms mostly along b, with 40% of its kinetic energy on O (10% on O1), 30% on C and 27% on Mn. Under 40 cm⁻¹ the fit can be off by tens of cm⁻¹, and can hide a weak instability. A mode can be low because its atoms are heavy, so these shares needn't show which atom is held most loosely.", "At 300 K its phonons are strongly damped. Heat then also shifts their frequencies, which is left out, and can change the value by a third or more. The widths and the four-phonon share may be too high, and the conductivity too low, since the crystal has stiff bonds, with phonons up to 3167 cm⁻¹, and where such bonds swing, as in a molecular ion, this method can overstate four-phonon scattering. Hydrogen's zero-point motion is large, and its effect on the force constants is left out. In our test, r²SCAN gave LiH 1.5 times its measured conductivity, and NaH 3 times a pressed pellet's.", "In its harmonic spectrum, by frozen waves, a mode at Γ or on the zone's boundary is too soft, beside the calculation's noise, to be sure of its frequency or that it's real."]}, "run_times": {"this_property": ["Drawing of randomly displaced supercells: 17 s on 4 vCPUs (Intel Xeon).", "r²SCAN+rVV10 single point, 146 runs (spin-polarised): from 20 s (162 atoms, 4 k-points) to 2.4 min (270 atoms, 4 k-points) on 16 vCPUs (Intel Xeon), summing to 2.0 h.", "PBEsol+U single point (54 atoms, 24 k-points, spin-polarised): 28 s on 16 vCPUs (Intel Xeon).", "PBEsol+U relaxation, 2 runs (54 atoms, spin-polarised): 77 s (24 k-points, 14 steps) and 1.9 min (96 k-points, 2 steps) on 16 vCPUs (Intel Xeon).", "PBEsol+U single point with band energies, 2 runs (54 atoms, 96 k-points, spin-polarised): 2.2 min (bands at 36 k-points) and 3.6 min (bands at 86 k-points) on 16 vCPUs (Intel Xeon).", "PBEsol+U DFPT permittivity and Born charges with their ground state (54 atoms, 24 k-points, further k-points of its own for the field's response, spin-polarised): 2.1 min on 16 vCPUs (Intel Xeon).", "phono3py and FourPhonon, phonon Boltzmann transport with three-phonon scattering and randomly sampled four-phonon processes, after a fit of force constants to given forces (54 atoms, 75 three-phonon q-points): 2.0 h on 16 vCPUs (AMD EPYC).", "Together these used 68 vCPU-hours."]}}